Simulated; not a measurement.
{"formula": "ScNi4Si", "space_group": "Cmmm", "property": "plasma frequency and Fermi velocity", "method": {"name": "r²SCAN", "program": "The DFT code and BoltzTraP2 26.3.1", "known_error": "In our tests on 28 metals, its plasma frequencies missed the measured ones by 13% in the median and were mostly too high, most of all in the magnets Fe and FeSn, at 1.7 and 2.6 times the measured."}, "notes": ["BoltzTraP2 interpolated the bands from 2908 irreducible k-points. The sums over the Fermi surface are at 300 K, without spin–orbit coupling. The plasma frequency is Drude's, unscreened. All electrons are taken to have one mean free path λ, which isn't calculated. Correlations that make electrons heavier are left out."], "structure": {"cell": {"a": 4.858, "b": 7.897, "c": 3.909}, "sites": [["Sc", "2a", 0, 0, 0], ["Ni", "4f", 0.25, 0.25, 0.5], ["Ni", "4i", 0, 0.3387, 0], ["Si", "2c", 0.5, 0, 0.5]], "relaxed_in": "r²SCAN", "starting_structure": "a calculated one, made by putting other elements into a structure from the Materials Project or the Crystallography Open Database and relaxing it with the learned potential PET-OMat"}, "values": {"plasma_frequency_eV": 4.55, "rms_fermi_velocity_1e5_m_per_s": 4.07, "resistivity_times_mean_free_path_1e-16_ohm_m2": 10.3, "lowest_plasma_frequency_eV": 4.1, "highest_plasma_frequency_eV": 5.03, "resistivity_times_mean_free_path_along_best_axis_1e-16_ohm_m2": 9.1, "resistivity_times_mean_free_path_along_worst_axis_1e-16_ohm_m2": 12.9}, "ground_state": {"method": "r²SCAN", "program": "dft", "energy_above_hull_meV_per_atom": 5, "magnetic_order": "none"}, "notes_on_the_results": {"notes": ["The plasma frequency is 5.03 eV along b, 4.45 along c and 4.10 along a, with a root mean square of 4.55. On their own k-mesh, these sums have 0.60 states per eV and atom at the Fermi level.", "The resistivity times λ is 9.10 × 10⁻¹⁶ Ω m² along b, 9.75 along c and 12.9 along a, with a harmonic mean of 10.3."]}, "run_times": {"this_property": ["r²SCAN single point with band energies, 5 runs (6 atoms, 576 k-points): from 17 s (bands at 173 k-points) to 24 s (bands at 320 k-points) on 4 vCPUs (AMD EPYC), summing to 1.8 min.", "r²SCAN single point with band energies, 3 runs (6 atoms, 576 k-points): from 12 s (bands at 1,141 k-points) to 14 s (bands at 1,454 k-points) on 16 vCPUs (AMD EPYC), summing to 40 s.", "BoltzTraP2, band interpolation and Boltzmann transport, 4 runs (6 atoms, 5 bands): from 4 s (173 irreducible k-points) to 50 s (2,908 irreducible k-points) on 4 vCPUs (AMD EPYC), summing to 68 s.", "Together these used 22 vCPU-minutes."]}}